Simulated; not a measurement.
{"series": "exchange with a surface group, as the crystal changes (reaction: SiH₄(g) + NH₂* → NH(SiH₃)* + H₂(g); face: (0001); cover of the other sites: H; other atom's group: H)", "what_changes": "the crystal", "about": "These values are gathered from the members' own records, and the series may have further members that aren't given here. A pair of members is compared in the methods that have both. The methods disagree on it if two put it in opposite orders, each by more than any stated margin, and it's otherwise too close to tell if one is within that margin. Signs are counted likewise. A percentage is null where the mean size is within the margin. Agreement between methods doesn't show that they're right.", "quantities": [{"quantity": "the reaction energy, in eV", "methods_and_checks": ["Plane-wave PAW DFT on slabs in the DFT code, with no zero-point terms. A learned potential proposed the structures, r²SCAN+rVV10 converged them, and any other method is a single point on those. This sort of step hasn't been checked against measurements. Where 17 of our saddles' energies from the gas were set against experiments, mostly for small molecules on silicon and metals, r²SCAN+rVV10 was off by 0.38 eV on average (70% of their mean size), and too low in 16. On the same structures the error was 0.30 eV (55%) in rev-vdW-DF2, 0.28 eV (51%) in RPBE. RPBE has no dispersion term, so can put a state that dispersion binds, as it does a large adsorbed molecule, far too high. The methods' agreement is therefore also counted without it."], "members": [{"member": "AlN, at a surface Al atom, with one top atom in four uncovered", "note": "Its own record lists a doubt.", "r²SCAN+rVV10": -0.47, "HSE06-D3(BJ)": -0.51, "rev-vdW-DF2": -0.4, "RPBE": 0.04, "ωB97M-V": -0.47}, {"member": "GaN, at a surface Ga atom, with one top atom in four uncovered", "note": "Its own record lists a doubt. Its barrier is out of a deeper well, in which a ligand has passed to the surface.", "r²SCAN+rVV10": -0.59, "HSE06-D3(BJ)": -0.61, "rev-vdW-DF2": -0.49, "RPBE": -0.06, "ωB97M-V": -0.57}, {"member": "InN, at a surface In atom, with one top atom in four uncovered", "note": "Its own record lists a doubt.", "r²SCAN+rVV10": -0.29, "HSE06-D3(BJ)": -0.36, "rev-vdW-DF2": -0.23, "RPBE": 0.13, "ωB97M-V": -0.31}], "agreement": {"margin": 0.03, "all methods but RPBE": {"on_each_member's_sign": {"agree": 3, "disagree": 0}, "on_each_pair's_order": {"agree": 3, "disagree": 0}}, "all methods": {"on_each_member's_sign": {"agree": 1, "disagree": 2}, "on_each_pair's_order": {"agree": 3, "disagree": 0}}, "HSE06-D3(BJ) against r²SCAN+rVV10": {"on_each_member's_sign": {"agree": 3, "disagree": 0}, "on_each_pair's_order": {"agree": 3, "disagree": 0}, "mean_difference": -0.0433, "mean_absolute_difference_as_percent_of_the_mean_size": 9.6, "mean_absolute_difference_in_changes_between_members_as_percent_of_their_mean_size": 16.7}, "rev-vdW-DF2 against r²SCAN+rVV10": {"on_each_member's_sign": {"agree": 3, "disagree": 0}, "on_each_pair's_order": {"agree": 3, "disagree": 0}, "mean_difference": 0.0767, "mean_absolute_difference_as_percent_of_the_mean_size": 17.0, "mean_absolute_difference_in_changes_between_members_as_percent_of_their_mean_size": 13.3}, "ωB97M-V against r²SCAN+rVV10": {"on_each_member's_sign": {"agree": 3, "disagree": 0}, "on_each_pair's_order": {"agree": 3, "disagree": 0}, "mean_difference": 0.0, "mean_absolute_difference_as_percent_of_the_mean_size": 3.0, "mean_absolute_difference_in_changes_between_members_as_percent_of_their_mean_size": 13.3}, "RPBE against r²SCAN+rVV10": {"on_each_member's_sign": {"agree": 1, "disagree": 2}, "on_each_pair's_order": {"agree": 3, "disagree": 0}, "mean_difference": 0.487, "mean_absolute_difference_as_percent_of_the_mean_size": 108.1, "mean_absolute_difference_in_changes_between_members_as_percent_of_their_mean_size": 36.7}}}]}